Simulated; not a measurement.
{"formula": "Ba3SrTa2O9", "space_group": "P-3m1", "property": "surface energy and band edges", "of": {"face": "(0 1 -1 1)", "terminations": ["BaO, with Ba at 0.10 Å beneath it as cut", "Ba, with O at 0.14 Å beneath it as cut"]}, "method": {"name": "r²SCAN on a slab, with HSE06 for the band edges that are marked so", "program": "dft", "known_error": "In our tests on ten faces, ionisation energies were on average 0.4 eV off in HSE06 and 0.8 in r²SCAN, and up to 1.1 and 1.7 too low (MgO), and seven faces' affinities 0.3 and 0.4 eV off on average, and up to 0.9 and 1.2; the surface energy is untested."}, "notes": ["The cut breaks 29.3 Ba–O (2.92 to 3.35 Å), 3.7 Sr–O (2.38 Å) and 1.8 Ta–O (2.13 Å) bonds per nm², for the two new faces together.", "The slab's two sides differ, so its energy and stress are their means, and any pair of numbers is in the order of the terminations.", "The slab is bare and stoichiometric. A learned potential (PET-OMat) chose its cut and starting positions, from which r²SCAN relaxed it, with its middle held. A reconstruction may have been missed.", "The remaining notes are on the crystal's structure and ground state.", "In a wide-gap oxide of Ti, V, Nb, Ta, Mo or W, the gap in r²SCAN is typically 0 to 15% below the measured edge of absorption, by our tests.", "With spin–orbit coupling a gap in r²SCAN is usually too narrow, so it needn't be nearer the real one than the gap without."], "caution": "Some of these results are doubtful; see the notes after them.", "structure": {"cell": {"a": 5.962, "c": 7.571}, "sites": [["Ba", "1a", 0, 0, 0], ["Ba", "2d", "1/3", "2/3", 0.3108], ["Sr", "1b", 0, 0, 0.5], ["Ta", "2d", "1/3", "2/3", 0.8354], ["O", "3e", 0.5, 0, 0], ["O", "6i", 0.1781, 0.8219, 0.7001]], "relaxed_in": "r²SCAN", "starting_structure": "a calculated one from the Materials Project", "slab": {"atoms": 75, "thickness_A": 21.3, "surface_cell": {"a": 5.96, "b": 9.64, "gamma": 108.0}}}, "values": {"mean_surface_energy_J_per_m2": 0.9, "ionisation_energy_eV": [3.83, 4.12], "electron_affinity_eV": [-0.15, 0.13], "ionisation_energy_hse06_eV": [4.51, 4.78], "electron_affinity_hse06_eV": [-0.46, -0.19], "mean_tensile_surface_stress_averaged_over_directions_N_per_m": 0.3, "outer_atoms_move_out_from_slab_middle_A": [{"O": -0.21, "Ba": -0.3}, {"Ba": -0.3}]}, "ground_state": {"method": "r²SCAN", "program": "dft", "energy_above_hull_meV_per_atom": 0, "magnetic_order": "none"}, "notes_on_the_results": {"notes": ["The slab's lowest empty level lies 0.6 eV below the crystal's conduction band. It isn't counted as a state of the face, since it is bound by under 0.7 eV, if at all, and so probably spreads into the vacuum.", "The surface stress isn't converged with thickness: a thinner slab gives 0.1 N/m.", "The values leave out spin–orbit coupling, which takes the crystal's gap from 3.99 to 3.88 eV, and can move both band edges.", "Another cut of this face gives 0.89 J/m².", "Another cut of this face, which the learned potential puts about as low or lower, wasn't calculated to the end or failed a check."]}, "run_times": {"this_property": ["The learned potential PET-OMat, first guess at the structure, which DFT may not use (15 atoms): 11 s on 4 vCPUs (Intel Xeon).", "The learned potential PET-OMat, screening and relaxations of candidate slabs, 3 runs (at most 128 atoms): from 2.1 min (1 face) to 11 min (12 faces) on 16 vCPUs, summing to 16 min.", "r²SCAN relaxation in a fixed cell, 9 runs (cell with vacuum): from 30 s (45 atoms, 9 k-points, 6 steps) to 2.6 min (90 atoms, 6 k-points, 8 steps) on 16 vCPUs (AMD EPYC), summing to 11 min.", "r²SCAN single point, 14 runs (cell with vacuum): from 18 s (45 atoms, 9 k-points) to 2.4 min (150 atoms, 8 k-points) on 16 vCPUs (AMD EPYC), summing to 13 min.", "r²SCAN single point, 6 runs: from 17 s (15 atoms, 64 k-points) to 77 s (30 atoms, 48 k-points) on 4 vCPUs (AMD EPYC), summing to 4.0 min.", "r²SCAN single point with band energies, 4 runs (cell with vacuum): from 94 s (90 atoms, 8 k-points, bands at 18 k-points) to 4.6 min (150 atoms, 8 k-points, bands at 13 k-points) on 16 vCPUs (AMD EPYC), summing to 11 min.", "r²SCAN single point with band energies (15 atoms, 36 k-points, bands at 1 k-point): 8 s on 4 vCPUs (AMD EPYC).", "HSE06 single point with band energies (15 atoms, 36 k-points, bands at 1 k-point): 21 s on 16 vCPUs (AMD EPYC).", "HSE06 single point, 3 runs (cell with vacuum): from 25 min (60 atoms, 6 k-points) to 31 min (60 atoms, 3 k-points) on 16 vCPUs (AMD EPYC), summing to 86 min.", "HSE06 single point (90 atoms, 3 k-points, cell with vacuum): 57 min on 32 vCPUs (AMD EPYC).", "Together these used 67 vCPU-hours.", "These runs were for 5 cuts of its faces together."]}}